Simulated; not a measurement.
{"formula": "Cu4AlS4", "space_group": "I-42m", "property": "orbital make-up of the electronic states", "method": {"name": "r²SCAN, with Löwdin's projections of the states", "program": "our DFT code", "known_error": "In our tests on 61 crystals, our DFT code and VASP agreed within 0.05 eV on a centre and 1 point on a share nine times in ten, but another choice of orbitals often changes a share by 10 to 60% of itself, and typically moves a centre by 0.1 eV, or by 0.3 for an early metal's d and 0.7 for a metal's p."}, "notes": ["Our DFT code projects the states on free atoms' orbitals, made orthogonal by Löwdin's method, and our own script averages over energy, so counts and shares are approximate.", "A shell's centre is the mean energy of the middle 80% of its filled states, over all its element's atoms, and its marks are the means around their 10% and 90% points. Its count includes its share of the bonds, so a formally empty shell has one too.", "Energies are from the Fermi level, and states are counted down to −12 eV, or −17 for Al 3p and S 3p. A shell may have gaps between its marks, so its centre is a mean and needn't be a level. Weight in a distant band can pull a mark far out, and the centre too.", "Densities of states are of both spins, and are converged to about 5%, except beside narrow peaks and in dips. Those at the Fermi level are averaged over about 0.1 eV, so beside a steep edge they take in its tail.", "The rest of the states lies in shells that aren't named, such as most elements' outer s, or in no orbital, as between the atoms. Most metals' empty p shells aren't projected on, so their neighbours' counts and shares take in part of that weight."], "structure": {"cell": {"a": 5.358, "c": 10.637}, "sites": [["Cu", "4c", 0, 0.5, 0], ["Cu", "4e", 0, 0, 0.2521], ["Al", "2a", 0, 0, 0], ["S", "8i", 0.2473, 0.2473, 0.1255]], "relaxed_in": "r²SCAN", "starting_structure": "a calculated one from the Alexandria database"}, "values": {"filled_shells": {"Cu 3d": {"electrons_per_atom": 9.7, "centre_eV": -2.25, "lower_mark_eV": -4.2, "upper_mark_eV": -0.9}, "Al 3p": {"electrons_per_atom": 1.9, "centre_eV": null, "lower_mark_eV": null, "upper_mark_eV": -2.2}, "S 3p": {"electrons_per_atom": 4.9, "centre_eV": -4.08, "lower_mark_eV": -6.3, "upper_mark_eV": -0.7}}, "states_at_the_fermi_level_per_eV_per_atom": 0.39, "mean_states_per_eV_per_atom_in_ranges_from_the_fermi_level": {"−1.5 to 0 eV": 0.96, "−0.3 to 0 eV": 0.62, "0 to 0.3 eV": 0.29, "0 to 1.5 eV": 0.074}, "shares_at_the_fermi_level_percent": {"Cu 3d": 48, "S 3p": 47, "the rest": 4}, "states_at_the_fermi_level_per_eV_per_atom_of_its_element": {"Cu 3d": 0.42, "Al 3p": 0.014, "S 3p": 0.42}}, "ground_state": {"method": "r²SCAN", "program": "our DFT code", "energy_above_hull_meV_per_atom": 111, "magnetic_order": "none"}, "notes_on_the_results": {"notes": ["Part of Al 3p lies far down, among the s bands, which pull its lower mark down to −14.0 eV, and can pull its centre too, which comes out at −7.90 eV, so neither is given as a value.", "Within 1.5 eV of the Fermi level the density of states, per eV and atom and averaged over about 0.1 eV, is highest (1.35) at −1.45 eV. It stays above half of that from −2.73 to −0.43 eV, which reaches beyond those 1.5 eV. Within 1.5 eV of the Fermi level it is lowest (0.000) at +1.25 eV."]}, "run_times": {"this_property": ["Our DFT code, r²SCAN single point with density of states (9 atoms, 8×8×8 k-mesh, 14×14×14 k-mesh for the density of states): 19 s on 16 vCPUs (AMD EPYC)."]}}